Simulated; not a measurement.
{"series": "Guests put into the same voids of amorphous Ta₄N, in which only the guest changes", "guest": "Sb", "host": "amorphous Ta₄N", "what": "One extra Sb atom, put in turn into each cell's roomiest void and the roomiest that lies 4.5 Å or more from that, and the lowest way that was found out of the place in which it comes to rest. That can be the site of a host atom, which it has pushed away. These are single hops, often uphill or with neighbours moving too, and not a path across the film.", "method": "Plane-wave PAW DFT in our DFT code, in neutral cells at the host's own lattice, with a Gaussian smearing of 0.1 eV and no vibrational terms. r²SCAN relaxed the atoms to about 0.025 eV/Å, and ran climbing-image elastic bands to 0.06, at the one k-point (¼, ¼, ¼) and without the program's default test that a top has only one unstable direction. Its energies are single points with a search for lower electronic states, on a shifted 2×2×2 mesh, with a smooth cutoff centred on 510 eV, and are extrapolated to no smearing. PBEsol and RPBE have the same structures, scaled to the host's volume in that functional, with no relaxation or search of their own, so a very low barrier can come out negative. They start from r²SCAN's state, or for a foreign guest from V to Ni afresh, with a moment on it.", "search": "The learned potential PET-MAD-S 1.6 let the guest fall, up to six times, to any lower state that it found within 2 Å or behind a barrier under 0.3 eV. It then pulled it in up to 16 directions until it rested in a well 2 Å or more away, and relaxed up to six of those paths. r²SCAN ran up to four of the lowest. From r²SCAN's start, another learned potential then made bands to up to 32 points around the guest, and r²SCAN ran up to three of the lowest. Where r²SCAN met a lower start, both searches proposed again from there, for up to six rounds in all. r²SCAN's lowest band from the last start that moves the guest 1.8 Å or more is given, with any that ends in a well preferred.", "definitions": "The solution energy is the cell's with the guest, less the host's and that of an atom of the guest's element. Where the host relaxed to a lower state once the guest was taken out, that state is the reference (host_settled_by_eV). The barrier is the path's top over its start, and the top over the element is the sum of those two. Any settling of the glass along the path counts in its top and end. An element's reference is its crystal, relaxed in each functional: rhombohedral Sb. A rate is (kT/h) exp(−barrier/kT), with that prefactor assumed, for a guest that is already at the start. It ignores the hop back, and so is no rate of diffusion. Neighbours lie within 0.45 Å of the sum of the two covalent radii. Charges and volumes are Bader's, and are null where the program warned of unstable basins at or beside the guest, and for Be, whose charges proved erratic. Moments are Hirshfeld's, and in a host that is otherwise no magnet a small one on the cell alone may be an artefact. atoms_near lists those within 3.6 Å of the guest, by their x, y and z from it in Å. band is at the one k-point, and gives each image's distance of the guest from its start in Å, and its energy in eV. Of the other bands, an unfinished one was usually stopped as too high, so its top is no saddle, and one to no well ends under 0.05 eV below its top. band's_warnings are the program's own codes. estimated_change_at_a_relaxed_volume_eV comes from the pressures and the bulk modulus, and isn't included in any value.", "lab_check": "This missed its check. It rests on three loose measurements of Cu's activation energy, with a mark of 25% on average. The last probably includes the energy of solution, and our mean top over the element is 58% under it. We found no value that we could use for amorphous Ta–N, Ta–Si–N, Ti–Si–N, W–N or a carbide. In 32 scored cases in metallic glasses the same barrier was on average 53% off, and too low in all. So these single hops' barriers and rates shouldn't be taken for those of long-range diffusion. No solution energy was checked.", "known_errors": "Sites differ, so in nitrides and carbides a case's mean solution energy has a standard error of about 0.24 eV (34% of its typical size), and its mean barrier one of 0.23 eV (18%). In other hosts those are 0.16 eV (26%) and 0.18 eV (16%). A missed path leaves a barrier too high, and a missed site leaves a solution energy too high and usually its barrier too low. A settling of the glass that no run exposed counts as binding, and leaves a solution energy too low. The later rounds of the search lowered the first round's top by over 0.1 eV in 161 of 791 voids. In 5% of hops the motion across the top is chiefly the host's, so the barrier of the guest's own step may differ. In 15 cases, a search twice as hard from another seed moved 90 solution energies by a mean of 0.24 eV (31% of their mean size): 22 down and 14 up by over 0.1 eV, and at worst by 2.0. It moved 88 barriers by a mean of 0.29 eV (22% of their mean size): 22 down and 24 up by over 0.1 eV, and at worst by 2.5. It moved those 15 cases' mean barriers by a mean of 0.16 eV (12% of their mean size). Going from the one k-point to the mesh moved 1309 barriers of voids and vacancies by a mean of 0.05 eV (5% of their mean size), and a 3×3×3 mesh then moved 16 voids' barriers by a mean of 0.02 eV (1% of their mean size). VASP's r²SCAN, on the same structures, differed from 23 barriers by a mean of 0.005 eV (0.5% of their mean size). The test of a top's order left 13 voids' barriers unchanged, 12 of them in metallic glasses. Three more, in trial cells of nitrides, gave no comparison, as the repeat found a lower start. No larger cell was tried.", "the_host": {"cells": "3 periodic cells with no surface, chosen from four or five for a low energy and no strong Bragg peak, though so small a cell can be partly ordered or demixed. Learned potentials quenched them from the melt (NEP89, under 1 GPa, at about 200 K/ps; PET-MAD-S 1.6 at about 300 K/ps), with springs to keep hot anions from pairing. The learned PET-MAD-S 1.6 annealed each briefly and kept whichever of 650 or more local disturbances, swaps of unlike atoms among them, lowered it, and r²SCAN relaxed it to about zero stress. Such a glass can still settle further, and a deposited film can be more porous, less pure or crystalline.", "atoms_in_a_cell": {"N": 20, "Ta": 80}, "in_r²SCAN_without_spin": {"density_g_cm3": 15.5, "one_cell's_rough_bulk_modulus_GPa": 220, "states_at_the_Fermi_level_per_eV_and_atom": 0.56, "mean_Bader_charges_e": {"N": -1.79, "Ta": 0.45}}}, "over_the_voids": {"solution_energy_eV": {"count": 6, "mean": {"r²SCAN": -0.16, "PBEsol": -0.21, "RPBE": 0.05}, "r²SCAN's_range": [-0.97, 0.5], "r²SCAN's_standard_error": 0.26, "methods'_agreement_beyond_0.05_eV": {"on_each_member's_sign": {"agree": 6, "disagree": 0}, "on_each_pair's_order": {"agree": 13, "disagree": 0, "too_close_to_tell": 2}}}, "barrier_eV": {"count": 6, "mean": {"r²SCAN": 2.31, "PBEsol": 2.24, "RPBE": 2.14}, "r²SCAN's_range": [0.83, 3.21], "r²SCAN's_standard_error": 0.38, "methods'_agreement_beyond_0.05_eV": {"on_each_member's_sign": {"agree": 6, "disagree": 0}, "on_each_pair's_order": {"agree": 14, "disagree": 0, "too_close_to_tell": 1}}}, "top_over_the_element_eV": {"count": 6, "mean": {"r²SCAN": 2.16, "PBEsol": 2.03, "RPBE": 2.19}, "r²SCAN's_range": [1.2, 3.16], "r²SCAN's_standard_error": 0.27, "methods'_agreement_beyond_0.05_eV": {"on_each_member's_sign": {"agree": 6, "disagree": 0}, "on_each_pair's_order": {"agree": 14, "disagree": 0, "too_close_to_tell": 1}}}}, "voids": [{"cell": 1, "solution_energy_eV": {"r²SCAN": -0.4, "PBEsol": -0.45, "RPBE": -0.23}, "barrier_eV": {"r²SCAN": 2.29, "PBEsol": 2.29, "RPBE": 2.08}, "top_over_the_element_eV": {"r²SCAN": 1.88, "PBEsol": 1.84, "RPBE": 1.84}, "end_over_start_eV": {"r²SCAN": 0.08, "PBEsol": 0.13, "RPBE": -0.02}, "log10_of_the_hop's_rate_per_s": {"100 °C": {"r²SCAN": -18.0, "PBEsol": -18.0, "RPBE": -15.2, "spread": 2.8}, "400 °C": {"r²SCAN": -4.0, "PBEsol": -4.0, "RPBE": -2.4, "spread": 1.6}}, "in_r²SCAN": {"start's_distance_from_the_void_Å": 0.7, "at_the_start": {"neighbours": {"Ta": {"count": 11, "shortest_Å": 2.69, "mean_Å": 2.95}}, "charge_e": -1.07, "volume_Å³": 22.7, "moment_μB": 0.0, "atoms_near": "Ta -1.33 -2.20 0.82; Ta 1.40 2.25 0.75; Ta 2.70 -0.29 -0.45; Ta -1.48 2.40 -0.16; Ta -1.22 0.19 -2.55; Ta -2.96 -0.09 -0.33; Ta 1.16 -1.00 2.56; Ta 0.62 -1.93 -2.20; Ta 1.48 -2.77 0.24; Ta -1.52 0.47 2.74; N -2.79 1.26 1.18; N 2.18 -0.34 -2.50; Ta 1.02 2.32 -2.17; N -0.89 -1.61 2.85; N 0.22 3.52 -0.55"}, "host_atoms_displaced_over_1_Å_at_the_start": {"N": 3}, "rise_in_the_cell's_pressure_on_insertion_GPa": 2.94, "estimated_change_at_a_relaxed_volume_eV": {"solution_energy": -0.19, "barrier": -0.13}, "at_the_top": {"neighbours": {"Ta": {"count": 7, "shortest_Å": 2.57, "mean_Å": 2.76}}, "charge_e": -1.05, "volume_Å³": 23.3, "moment_μB": 0.0, "atoms_near": "Ta -0.21 -1.69 1.92; Ta 0.15 2.57 -0.36; Ta 0.34 -0.10 -2.58; Ta 1.87 0.63 1.91; Ta -2.34 -1.40 -0.44; Ta 0.50 -2.58 -1.09; N 0.94 2.54 1.60; Ta -2.35 1.83 -1.14; N -3.34 0.56 0.20; N 1.76 -1.66 2.54; N -2.36 -1.98 1.71; Ta -2.81 0.12 2.20; Ta -1.20 2.71 2.03"}, "moving_most_across_the_top": "the guest", "at_the_end": {"neighbours": {"Ta": {"count": 8, "shortest_Å": 2.76, "mean_Å": 2.86}}, "charge_e": -1.06, "volume_Å³": 24.8, "moment_μB": 0.0}, "jump_Å": 2.82, "neighbours_left_behind": 7, "other_atoms_that_moved_over_1_Å": ["Ta 2.6", "N 1.5"], "band": [[0.0, 0.0], [0.1, 0.64], [0.8, 1.03], [1.7, 2.29], [2.8, 1.13], [3.1, 0.9], [3.1, 0.74], [3.1, 1.51], [2.9, 1.7], [2.8, 1.29], [2.8, 0.14]], "other_bands'_tops_eV": ["2.38", "2.73 (unfinished)", "2.92 (unfinished)", "4.39 (unfinished)"], "moved_with_spin": false, "rise_in_the_cell's_pressure_from_start_to_top_GPa": 0.89}}, {"cell": 1, "solution_energy_eV": {"r²SCAN": -0.73, "PBEsol": -0.85, "RPBE": -0.46}, "barrier_eV": {"r²SCAN": 3.21, "PBEsol": 3.08, "RPBE": 3.03}, "top_over_the_element_eV": {"r²SCAN": 2.48, "PBEsol": 2.22, "RPBE": 2.56}, "end_over_start_eV": {"r²SCAN": 0.95, "PBEsol": 0.88, "RPBE": 0.87}, "log10_of_the_hop's_rate_per_s": {"100 °C": {"r²SCAN": -30.5, "PBEsol": -28.7, "RPBE": -28.0, "spread": 2.5}, "400 °C": {"r²SCAN": -10.9, "PBEsol": -9.9, "RPBE": -9.5, "spread": 1.4}}, "in_r²SCAN": {"start's_distance_from_the_void_Å": 0.9, "at_the_start": {"neighbours": {"Ta": {"count": 11, "shortest_Å": 2.76, "mean_Å": 2.99}}, "charge_e": -1.03, "volume_Å³": 23.2, "moment_μB": 0.0, "atoms_near": "Ta -2.27 1.58 -0.09; Ta 1.13 -0.19 2.53; Ta 1.49 2.33 -0.27; Ta 1.68 0.07 -2.25; Ta -2.19 -1.79 0.08; Ta -0.76 1.62 -2.41; Ta 1.79 -2.40 -0.24; Ta 3.01 -0.04 0.36; Ta -1.96 -0.20 2.35; N -0.51 -3.09 0.05; Ta -0.60 2.70 1.86; Ta -0.40 -2.74 -2.09; N 1.65 -2.17 -2.35"}, "host_atoms_displaced_over_1_Å_at_the_start": {"N": 2, "Ta": 2}, "rise_in_the_cell's_pressure_on_insertion_GPa": 1.63, "estimated_change_at_a_relaxed_volume_eV": {"solution_energy": -0.06, "barrier": -0.09}, "at_the_top": {"neighbours": {"Ta": {"count": 9, "shortest_Å": 2.64, "mean_Å": 2.86}}, "charge_e": -1.21, "volume_Å³": 23.8, "moment_μB": 0.0, "atoms_near": "Ta -0.18 2.37 1.14; Ta -0.82 -0.91 -2.43; Ta 2.39 -0.60 -1.17; Ta -1.41 -1.12 2.12; Ta 0.25 -2.82 -0.17; Ta -2.80 0.15 -0.42; Ta 1.81 -0.58 2.11; Ta 2.40 1.91 0.13; N 1.30 -0.20 -2.95; Ta 1.16 1.90 -2.48"}, "moving_most_across_the_top": "Ta, 2.6 Å from the guest", "at_the_end": {"neighbours": {"Ta": {"count": 10, "shortest_Å": 2.69, "mean_Å": 2.96}}, "charge_e": -0.88, "volume_Å³": 22.4, "moment_μB": 0.0}, "jump_Å": 2.73, "neighbours_left_behind": 5, "other_atoms_that_moved_over_1_Å": ["Ta 3.3", "N 2.8", "Ta 1.8", "Ta 1.6", "Ta 1.5", "Ta 1.3", "Ta 1.2", "N 1.2", "Ta 1.1"], "band": [[0.0, 0.0], [0.2, 0.44], [0.4, 1.09], [0.2, 1.11], [0.4, 0.82], [1.5, 1.77], [2.0, 3.16], [2.1, 2.81], [2.4, 2.16], [2.6, 1.62], [2.7, 0.87]], "other_bands'_tops_eV": ["3.56", "5.53 (unfinished)", "5.53 (unfinished)", "6.56 (unfinished)", "3.91 (unfinished)"], "moved_with_spin": false, "rise_in_the_cell's_pressure_from_start_to_top_GPa": 0.97}}, {"cell": 2, "solution_energy_eV": {"r²SCAN": 0.5, "PBEsol": 0.35, "RPBE": 0.59}, "barrier_eV": {"r²SCAN": 2.66, "PBEsol": 2.74, "RPBE": 2.56}, "top_over_the_element_eV": {"r²SCAN": 3.16, "PBEsol": 3.09, "RPBE": 3.15}, "end_over_start_eV": {"r²SCAN": 1.89, "PBEsol": 2.05, "RPBE": 1.81}, "log10_of_the_hop's_rate_per_s": {"100 °C": {"r²SCAN": -23.1, "PBEsol": -24.1, "RPBE": -21.7, "spread": 2.4}, "400 °C": {"r²SCAN": -6.8, "PBEsol": -7.3, "RPBE": -6.0, "spread": 1.3}}, "in_r²SCAN": {"start's_distance_from_the_void_Å": 0.4, "at_the_start": {"neighbours": {"Ta": {"count": 8, "shortest_Å": 2.66, "mean_Å": 2.86}}, "charge_e": -0.91, "volume_Å³": 22.3, "moment_μB": 0.0, "atoms_near": "Ta -1.85 -1.81 -0.64; Ta 2.30 1.09 -1.04; Ta 1.52 -1.79 -1.45; Ta -2.38 1.12 0.85; Ta -0.13 2.68 -0.73; Ta 2.17 -0.82 1.57; N 1.26 -0.02 -2.57; N -1.03 1.24 2.41; Ta -0.81 -0.98 2.61; N 2.43 1.20 1.43; N -2.69 -1.04 1.52; Ta 0.91 1.28 3.09; N -2.15 -0.54 -2.72; N 0.96 -2.34 2.47; Ta -0.34 -1.01 -3.39; Ta 0.14 -3.49 0.80"}, "host_atoms_displaced_over_1_Å_at_the_start": {"N": 1}, "rise_in_the_cell's_pressure_on_insertion_GPa": 2.78, "estimated_change_at_a_relaxed_volume_eV": {"solution_energy": -0.18, "barrier": -0.16}, "at_the_top": {"neighbours": {"Ta": {"count": 9, "shortest_Å": 2.62, "mean_Å": 2.85}}, "charge_e": -1.01, "volume_Å³": 23.8, "moment_μB": 0.0, "atoms_near": "Ta -1.08 -2.08 1.17; Ta -1.60 2.04 -0.82; Ta 0.57 2.49 1.05; Ta 1.34 1.78 -1.72; Ta 2.14 -1.85 0.36; Ta 1.32 -1.30 -2.24; Ta -1.62 0.77 2.28; N 2.69 0.02 -1.14; Ta -2.88 -0.44 -0.40; Ta 2.92 0.93 0.75"}, "moving_most_across_the_top": "Ta, 5.1 Å from the guest", "at_the_end": {"neighbours": {"Ta": {"count": 9, "shortest_Å": 2.87, "mean_Å": 2.93}}, "charge_e": -0.89, "volume_Å³": 24.0, "moment_μB": 0.0}, "jump_Å": 3.18, "neighbours_left_behind": 6, "other_atoms_that_moved_over_1_Å": ["Ta 2.3", "N 2.2", "Ta 1.9"], "band": [[0.0, 0.0], [1.1, 1.33], [1.1, 0.73], [1.2, 0.84], [1.4, 2.15], [1.8, 2.58], [1.9, 1.13], [2.5, 1.04], [3.0, 1.89], [2.9, 1.44], [3.2, 1.77]], "band's_warnings": ["neb_end_point"], "other_bands'_tops_eV": ["2.95 (unfinished)", "3.38 (unfinished)", "3.89 (unfinished)", "4.07 (unfinished)", "7.43 (unfinished)"], "moved_with_spin": false, "rise_in_the_cell's_pressure_from_start_to_top_GPa": 1.09}}, {"cell": 2, "solution_energy_eV": {"r²SCAN": -0.97, "PBEsol": -0.89, "RPBE": -0.67}, "barrier_eV": {"r²SCAN": 3.18, "PBEsol": 2.96, "RPBE": 2.86}, "top_over_the_element_eV": {"r²SCAN": 2.21, "PBEsol": 2.07, "RPBE": 2.19}, "end_over_start_eV": {"r²SCAN": 2.45, "PBEsol": 2.29, "RPBE": 2.34}, "log10_of_the_hop's_rate_per_s": {"100 °C": {"r²SCAN": -30.1, "PBEsol": -27.1, "RPBE": -25.7, "spread": 4.4}, "400 °C": {"r²SCAN": -10.7, "PBEsol": -9.0, "RPBE": -8.2, "spread": 2.5}}, "in_r²SCAN": {"start's_distance_from_the_void_Å": 0.3, "at_the_start": {"neighbours": {"Ta": {"count": 10, "shortest_Å": 2.64, "mean_Å": 2.82}}, "charge_e": -1.24, "volume_Å³": 21.6, "moment_μB": 0.0, "atoms_near": "Ta -2.38 -0.72 0.89; Ta 2.04 -0.13 -1.69; Ta -0.94 2.07 1.52; Ta -0.32 -2.42 -1.26; Ta 2.17 1.11 1.33; Ta 0.71 2.65 -0.57; Ta 1.68 -1.97 1.13; Ta -2.25 1.37 -1.01; Ta 0.40 -0.29 3.03; Ta -0.33 0.96 -2.99"}, "host_atoms_displaced_over_1_Å_at_the_start": {}, "rise_in_the_cell's_pressure_on_insertion_GPa": 2.54, "estimated_change_at_a_relaxed_volume_eV": {"solution_energy": -0.15, "barrier": -0.2}, "at_the_top": {"neighbours": {"Ta": {"count": 10, "shortest_Å": 2.66, "mean_Å": 2.97}}, "charge_e": -0.93, "volume_Å³": 22.9, "moment_μB": 0.0, "atoms_near": "Ta 0.75 1.82 -1.78; Ta -1.88 -1.84 -0.47; Ta 1.26 -1.16 2.08; Ta 2.75 0.44 0.00; Ta -1.68 0.37 -2.20; Ta 0.67 1.71 2.32; Ta -1.64 -0.27 2.50; Ta 2.08 -2.56 -0.07; N -2.97 -1.09 1.16; Ta -1.91 2.43 1.41; Ta -3.37 0.71 0.08; Ta 2.22 -0.93 -2.65"}, "moving_most_across_the_top": "the guest", "at_the_end": {"neighbours": {"Ta": {"count": 11, "shortest_Å": 2.7, "mean_Å": 2.93}}, "charge_e": -1.08, "volume_Å³": 22.7, "moment_μB": 0.0}, "jump_Å": 2.27, "neighbours_left_behind": 4, "other_atoms_that_moved_over_1_Å": ["Ta 2.5", "Ta 2.2"], "band": [[0.0, 0.0], [0.1, 0.81], [0.2, 1.38], [0.4, 2.53], [0.4, 3.04], [0.7, 3.04], [0.8, 3.02], [1.4, 3.21], [2.0, 2.95], [2.2, 2.73], [2.3, 2.52]], "other_bands'_tops_eV": ["3.77", "3.28 (to no well)", "3.64 (unfinished)", "3.87 (unfinished)", "4.02 (unfinished)"], "moved_with_spin": false, "rise_in_the_cell's_pressure_from_start_to_top_GPa": 1.36}}, {"cell": 3, "doubts": ["Some of these results are doubtful; see the notes after them."], "solution_energy_eV": {"r²SCAN": 0.36, "PBEsol": 0.29, "RPBE": 0.53}, "barrier_eV": {"r²SCAN": 0.83, "PBEsol": 0.85, "RPBE": 0.8}, "top_over_the_element_eV": {"r²SCAN": 1.2, "PBEsol": 1.14, "RPBE": 1.33}, "end_over_start_eV": {"r²SCAN": 0.59, "PBEsol": 0.67, "RPBE": 0.61}, "log10_of_the_hop's_rate_per_s": {"100 °C": {"r²SCAN": 1.6, "PBEsol": 1.4, "RPBE": 2.1, "spread": 0.7}, "400 °C": {"r²SCAN": 6.9, "PBEsol": 6.8, "RPBE": 7.2, "spread": 0.4}}, "host_settled_by_eV": {"r²SCAN": 0.32}, "in_r²SCAN": {"start's_distance_from_the_void_Å": 0.3, "at_the_start": {"neighbours": {"Ta": {"count": 10, "shortest_Å": 2.62, "mean_Å": 2.82}}, "charge_e": -1.17, "volume_Å³": 21.0, "moment_μB": 0.0, "atoms_near": "Ta -0.17 0.03 -2.61; Ta -2.03 0.29 1.65; Ta -1.19 -2.33 -0.43; Ta -0.03 2.27 1.40; Ta 1.82 1.71 -1.05; Ta 1.72 -2.18 -0.52; Ta -0.07 -1.80 2.20; Ta 2.48 -0.09 1.51; N 2.87 -0.24 -0.60; Ta -2.70 0.30 -1.54; Ta -1.19 2.80 -1.11; N 0.34 2.17 -2.48"}, "host_atoms_displaced_over_1_Å_at_the_start": {"N": 1}, "rise_in_the_cell's_pressure_on_insertion_GPa": 2.55, "estimated_change_at_a_relaxed_volume_eV": {"solution_energy": -0.18, "barrier": -0.05}, "at_the_top": {"neighbours": {"Ta": {"count": 10, "shortest_Å": 2.66, "mean_Å": 3.0}}, "charge_e": -0.94, "volume_Å³": 24.0, "moment_μB": 0.0, "atoms_near": "Ta -1.02 -2.21 1.06; Ta -2.68 0.43 -0.42; Ta 0.87 1.47 -2.16; Ta 2.10 1.84 0.35; Ta 1.87 -2.06 0.84; Ta -1.15 2.80 0.20; Ta -1.74 0.33 2.48; N 3.01 -0.12 0.71; Ta 2.85 -0.38 -1.46; N 0.61 3.19 -0.80; Ta 0.26 2.04 2.64; Ta 0.83 -2.82 -1.83"}, "moving_most_across_the_top": "the guest", "at_the_end": {"neighbours": {"Ta": {"count": 9, "shortest_Å": 2.69, "mean_Å": 2.93}}, "charge_e": -1.02, "volume_Å³": 25.0, "moment_μB": 0.0}, "jump_Å": 2.26, "neighbours_left_behind": 5, "other_atoms_that_moved_over_1_Å": ["Ta 2.1", "N 1.0"], "band": [[0.0, 0.0], [0.1, 0.33], [0.1, 0.36], [0.1, 0.2], [0.3, 0.29], [0.5, 0.48], [0.6, 0.6], [0.8, 0.65], [1.3], [1.8, 0.61], [2.3, 0.44]], "other_bands'_tops_eV": ["0.96 (unfinished)", "1.79 (unfinished)", "2.03 (unfinished)", "2.50 (unfinished)"], "moved_with_spin": false, "rise_in_the_cell's_pressure_from_start_to_top_GPa": 0.39}, "notes_on_the_results": {"doubts": ["The host settled by 0.3 eV around this guest, so its cell is no longer quite the one that other guests met."]}}, {"cell": 3, "took_the_site_of_a_host_atom": "Ta", "doubts": ["Some of these results are doubtful; see the notes after them."], "solution_energy_eV": {"r²SCAN": 0.31, "PBEsol": 0.28, "RPBE": 0.54}, "barrier_eV": {"r²SCAN": 1.71, "PBEsol": 1.55, "RPBE": 1.5}, "top_over_the_element_eV": {"r²SCAN": 2.02, "PBEsol": 1.84, "RPBE": 2.04}, "end_over_start_eV": {"r²SCAN": 1.12, "PBEsol": 1.05, "RPBE": 0.99}, "log10_of_the_hop's_rate_per_s": {"100 °C": {"r²SCAN": -10.2, "PBEsol": -8.1, "RPBE": -7.3, "spread": 2.9}, "400 °C": {"r²SCAN": 0.3, "PBEsol": 1.5, "RPBE": 1.9, "spread": 1.6}}, "in_r²SCAN": {"start's_distance_from_the_void_Å": 2.4, "at_the_start": {"neighbours": {"Ta": {"count": 9, "shortest_Å": 2.7, "mean_Å": 2.86}}, "charge_e": null, "moment_μB": 0.0, "atoms_near": "Ta -1.15 -2.39 -0.52; Ta 2.56 0.61 -0.77; Ta -1.61 0.85 2.07; Ta 0.23 1.59 -2.24; Ta 2.00 -2.09 0.28; Ta 2.08 0.47 2.03; Ta 0.88 2.78 0.44; Ta 1.16 -1.36 -2.37; Ta -2.68 0.82 -1.17; N 0.46 1.84 2.43; N 0.27 -3.00 1.09"}, "host_atoms_displaced_over_1_Å_at_the_start": {"Ta": 3}, "rise_in_the_cell's_pressure_on_insertion_GPa": 2.7, "estimated_change_at_a_relaxed_volume_eV": {"solution_energy": -0.16, "barrier": -0.03}, "at_the_top": {"neighbours": {"Ta": {"count": 9, "shortest_Å": 2.69, "mean_Å": 2.89}}, "charge_e": -1.03, "volume_Å³": 23.5, "moment_μB": 0.0, "atoms_near": "Ta -1.16 -2.30 -0.78; Ta -1.61 0.89 2.05; Ta 2.57 0.59 -0.84; Ta 0.23 1.53 -2.30; Ta 2.11 -1.88 0.37; Ta 0.88 2.76 0.39; Ta 2.17 0.53 2.02; Ta -2.67 0.83 -1.21; N 0.48 1.84 2.40; Ta 1.20 -1.44 -2.54; N 0.79 -3.38 -0.26"}, "moving_most_across_the_top": "N, 3.5 Å from the guest", "at_the_end": {"neighbours": {"Ta": {"count": 9, "shortest_Å": 2.66, "mean_Å": 2.85}}, "charge_e": -1.15, "volume_Å³": 23.1, "moment_μB": 0.0}, "jump_Å": 2.64, "neighbours_left_behind": 6, "other_atoms_that_moved_over_1_Å": ["N 2.3", "Ta 1.5"], "band": [[0.0, 0.0], [0.0, 0.38], [0.0, 1.24], [0.0, 1.83], [0.1, 0.56], [0.4, 0.32], [1.2, 0.61], [1.8, 0.89], [2.3, 1.43], [2.5, 1.36], [2.6, 1.23]], "band's_warnings": ["neb_end_point"], "other_bands'_tops_eV": ["2.40 (unfinished)", "2.41 (unfinished)", "3.03 (unfinished)", "3.68 (unfinished)", "3.69 (unfinished)"], "moved_with_spin": false, "rise_in_the_cell's_pressure_from_start_to_top_GPa": 0.21}, "notes_on_the_results": {"doubts": ["The motion across the top is chiefly that of other atoms, so the barrier of the hopping atom's own step may differ."]}}], "run_times": ["a search for paths on the learned potential PET-MAD-S 1.6 (101 atoms): 4,728 s on 16 vCPUs (AMD EPYC).", "r²SCAN relaxations and elastic bands in our DFT code, for a guest in a void, 14 runs (101 atoms): 41 to 146 s each on one H100.", "searches for saddles and their ends with a learned potential, and not DFT, 7 runs (101 atoms): 19 to 59 s each on one shared H100.", "searches for lower electronic states, and single points in r²SCAN, PBEsol and RPBE, in our DFT code, 8 runs (100 to 101 atoms): 60 to 167 s each on one H100.", "a search for paths on the learned potential PET-MAD-S 1.6 (101 atoms): 1,635 s on 4 vCPUs (AMD EPYC).", "r²SCAN relaxation of an element's crystal in our DFT code (2 atoms): 18 s on 8 vCPUs (AMD EPYC).", "PBEsol relaxation of an element's crystal in our DFT code (2 atoms): 12 s on 8 vCPUs (AMD EPYC).", "RPBE relaxation of an element's crystal in our DFT code (2 atoms): 16 s on 8 vCPUs (AMD EPYC).", "searches for lower electronic states, and single points in r²SCAN, PBEsol and RPBE, in our DFT code, 2 runs (100 atoms): 51 to 53 s each on one H200."]}